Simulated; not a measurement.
{"formula": "TlInAl2Br8", "space_group": "R-3", "property": "Bader charges", "method": {"name": "r²SCAN+rVV10, with Bader's analysis of the density", "program": "our DFT code", "known_error": "In our tests on over 100 crystals, our DFT code's and VASP's mean charges of an element differed by 0.01 e in the median, and by about 0.3 e at most, in perchlorates, where our DFT code's match a calculation with all the electrons."}, "notes": ["A Bader charge is not an oxidation state: in a salt it's usually smaller, and in an alloy it also counts how the atoms share the space.", "Our own script averages the atoms' charges, and gives any maximum of the density on a bond between two like atoms of a non-metal or metalloid to those atoms.", "The values leave out spin–orbit coupling.", "The remaining notes are on the crystal's structure and ground state.", "Without spin–orbit coupling, the gap in r²SCAN+rVV10 of a halide of Tl or Pb is typically about 10% too narrow.", "With spin–orbit coupling a gap in r²SCAN+rVV10 is usually too narrow, so it needn't be nearer the real one than the gap without."], "values": {"mean_charges_e": {"Tl": 0.78, "In": 0.78, "Al": 2.36, "Br": -0.79}, "mean_basin_volumes_Å3": {"Tl": 34.7, "In": 32.7, "Al": 5.3, "Br": 39.8}}, "structure": {"cell": {"a": 6.988, "c": 28.116}, "sites": [["Tl", "3a", 0, 0, 0], ["In", "3b", 0, 0, 0.5], ["Al", "6c", 0, 0, 0.2594], ["Br", "6c", 0, 0, 0.3409], ["Br", "18f", -0.0066, 0.3953, 0.4351]], "relaxed_in": "r²SCAN+rVV10", "starting_structure": "a calculated one from the Alexandria database"}, "ground_state": {"method": "r²SCAN+rVV10", "program": "our DFT code", "energy_above_hull_meV_per_atom": 15, "magnetic_order": "none"}, "run_times": {"this_property": ["Our DFT code, r²SCAN+rVV10 single point with Bader charges (12 atoms, 108 k-points): 11 s on 16 vCPUs (Intel Xeon)."]}}